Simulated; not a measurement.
{"formula": "BaAgGe", "space_group": "Imm2", "property": "orbital make-up of the electronic states", "method": {"name": "r²SCAN, with Löwdin's projections of the states", "program": "our DFT code", "known_error": "In our tests on 61 crystals, our DFT code and VASP agreed within 0.05 eV on a centre and 1 point on a share nine times in ten, but another choice of orbitals often changes a share by 10 to 60% of itself, and typically moves a centre by 0.1 eV, or by 0.3 for an early metal's d and 0.7 for a metal's p."}, "notes": ["Our DFT code projects the states on free atoms' orbitals, made orthogonal by Löwdin's method, and our own script averages over energy, so counts and shares are approximate.", "A shell's centre is the mean energy of the middle 80% of its filled states, over all its element's atoms, and its marks are the means around their 10% and 90% points. Its count includes its share of the bonds, so a formally empty shell has one too.", "Energies are from the Fermi level, and states are counted down to −12 eV, or −17 for Ba 5p, Ge 4s and Ge 4p. A shell may have gaps between its marks, so its centre is a mean and needn't be a level. Weight in a distant band can pull a mark far out, and the centre too.", "Densities of states are of both spins, and are converged to about 5%, except beside narrow peaks and in dips. Those at the Fermi level are averaged over about 0.1 eV, so beside a steep edge they take in its tail.", "The rest of the states lies in shells that aren't named, such as most elements' outer s, or in no orbital, as between the atoms. Most metals' empty p shells aren't projected on, so their neighbours' counts and shares take in part of that weight.", "The empty d shell of Ba is projected on for the shares, and not for the counts.", "The d shell of Ba is wide enough to take in part of the neighbours' states, so its weight at the Fermi level can be too high.", "These states are calculated without spin–orbit coupling, which would split Ba 5p."], "values": {"filled_shells": {"Ba 5p": {"electrons_per_atom": 6.0, "centre_eV": -14.17, "lower_mark_eV": -14.5, "upper_mark_eV": -13.4}, "Ag 4d": {"electrons_per_atom": 9.8, "centre_eV": -5.24, "lower_mark_eV": -5.5, "upper_mark_eV": -4.7}, "Ge 4s": {"electrons_per_atom": 1.7, "centre_eV": -8.4, "lower_mark_eV": -9.7, "upper_mark_eV": -4.7}, "Ge 4p": {"electrons_per_atom": 3.6, "centre_eV": -2.32, "lower_mark_eV": -6.1, "upper_mark_eV": -0.9}}, "states_at_the_fermi_level_per_eV_per_atom": 0.17, "mean_states_per_eV_per_atom_in_ranges_from_the_fermi_level": {"−1.5 to 0 eV": 0.36, "−0.3 to 0 eV": 0.12, "0 to 0.3 eV": 0.32, "0 to 1.5 eV": 0.64}, "shares_at_the_fermi_level_percent": {"Ba 5d": 39, "Ge 4p": 30, "Ge 4s": 7, "Ag 4d": 4, "the rest": 20}, "states_at_the_fermi_level_per_eV_per_atom_of_its_element": {"Ba 5d": 0.2, "Ag 4d": 0.02, "Ge 4s": 0.035, "Ge 4p": 0.16}}, "structure": {"cell": {"a": 4.879, "b": 7.833, "c": 8.323}, "sites": [["Ba", "2a", 0, 0, 0], ["Ba", "2b", 0, 0.5, 0.0842], ["Ag", "4d", 0, 0.2057, 0.3768], ["Ge", "4d", 0, 0.324, 0.7136]], "relaxed_in": "r²SCAN", "starting_structure": "a calculated one from the Open Quantum Materials Database"}, "ground_state": {"method": "r²SCAN", "program": "our DFT code", "energy_above_hull_meV_per_atom": 33, "magnetic_order": "none"}, "notes_on_the_results": {"notes": ["Within 1.5 eV of the Fermi level the density of states, per eV and atom and averaged over about 0.1 eV, is highest (1.04) at +1.00 eV. It stays above half of that from +0.83 to +1.48 eV. Within 1.5 eV of the Fermi level it is lowest (0.10) at −0.20 eV."]}, "run_times": {"this_property": ["Our DFT code, r²SCAN single point with density of states, 2 runs (6 atoms, 9×9×9 k-mesh, 16×16×16 k-mesh for the density of states): 54 to 56 s each on 16 vCPUs (AMD EPYC).", "Of these, the runs added for the analysis of the shells (methods run: r²SCAN) used 15 vCPU-minutes.", "Of these, the runs added for the analysis of the Fermi level (methods run: r²SCAN) used 14 vCPU-minutes.", "A calculation may also rest on runs that weren't added for it."]}}